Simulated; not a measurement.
{"title": "A matched pair for the selective deposition of Mo: MoOF₄, with AcOH as the inhibitor, on TiN(100) and on SiO₂", "precursor": "MoOF₄ [tetrafluorooxomolybdenum]", "inhibitor": "AcOH [acetic acid]", "co-reactant": "H₂ [hydrogen]", "series": ["Selective deposition: each precursor, after AcOH [acetic acid], on two surfaces. The first is bare TiN(100), and the second is amorphous SiO₂ with 4.1 OH per nm²", "Selective deposition: MoOF₄ [tetrafluorooxomolybdenum], after each inhibitor, on two surfaces. The first is bare TiN(100), and the second is amorphous SiO₂ with 4.1 OH per nm²"], "method": "Plane-wave PAW DFT, on periodic slabs. Learned potentials quenched any glass and proposed the poses and paths, and r²SCAN+rVV10 refined the lowest, so it gives the structures, bond lengths and charges. The other functionals' energies are single points on those structures, with hybrids only where the slab has a gap. A lower pose or path may exist, and only a few sorts of first reaction were searched. On a layer those were up to three sorts at what is left of the surface, and one attack on the inhibitor.", "known_errors": "Such calculations failed our test of whether they predict a measured selectivity. A kinetic rule, which we fixed beforehand, turned their energies into a call of growth on one surface, on the other, or with no selectivity. It was right for 22 of 50 published cases (44%), where always saying “no selectivity” is right for 25. Of the 25 selective cases it got 6 and had 3 backwards, and it called 9 of the other 25 selective. Where all the functionals agreed it was right for 19 of 38. On 24 further cases it got 11, as does that same guess. This tests the slabs, the energies and that rule together, and says nothing of any one energy's accuracy. The simpler comparisons of rates that are given here weren't tested themselves, and neither they nor the methods' agreement should be read as a forecast of whether or where a film grows. Each surface is one small, ideal patch, which is taken to stay as it is. A rate is that of the most reactive site that was found, however scarce, so a face with few such sites can seem as reactive as one with many. Steps, grain boundaries, dirt, later reactions, the precursor's decomposition in the gas and the growth of nuclei are left out, so a ratio of first steps' rates isn't a film's selectivity. This method's transition states missed our check against measurements: r²SCAN+rVV10 put 18 of 19, mostly of small molecules on silicon and metals, lower against the gas than experiments do, and was off by 0.38 eV on average (76% of their mean size, or 3.7 decades in a rate at 250 °C), and rev-vdW-DF2 by 0.30 eV (59%). A second check judged r²SCAN+rVV10's mean errors by pass marks that we fixed beforehand. Its measurements are mostly of small molecules, and its desorptions mostly of weakly bound ones, near 200 K. The 55 free-energy barriers to desorption from metals were 22% off, mostly too high, which passes, but is no better than guessing one value for all (rev-vdW-DF2 was 30% off, mostly too low, and misses). Without Au and Ag r²SCAN+rVV10's error is 32%, which would miss. The 31 on bare oxides and graphite were 18% off, which passes (rev-vdW-DF2 was 29% off, and misses). The 20 prefactors of desorption were 1.5 decades off, mostly too high, which only just passes, but is no better than guessing one value for all. The 16 free-energy barriers to a first reaction on metals were 26% off, mostly too low, which misses (rev-vdW-DF2 was 26% off, mostly too low, and misses). The 14 free-energy barriers to a layer's decomposition on metals were 51% off, mostly too high, which misses, and is no better than guessing one value for all (rev-vdW-DF2 was 50% off, and misses). The worst was four times too high, in a perfect layer that left its fragments no free site, and 3 more layers gave no value. The 10 chances that a precursor reacts at a collision were 4.2 decades off, too high in 8, which misses, and is no better than guessing one value for all (rev-vdW-DF2 was 4.0 decades off, too high in 8, and misses). About half of those references are our estimates from the dose that saturates a face, whereas the calculation is for its best site. The 12 chances that H₂ or CH₄ reacts at a collision with a metal were 1.6 decades off, too high in 12, which passes (rev-vdW-DF2 was 1.0 decades off, too high in 10, and passes). The 43 full layers' densities were 27% off, which misses. On metals the outcome was right for 42 of 43 molecules that react on heating, and 18 of 27 that leave whole, which misses. Another 5 of its slowest cases hadn't ended. No rate was checked for a precursor of Mo, Ru or Hf, on a native oxide, or for any precursor on a layer. The SiO₂ slab isn't in its lowest form. The values here count from the slab as it was prepared, unless they say otherwise.", "definitions": "Energies are electronic ones, in eV, with no zero-point term. A binding energy, a top and a reaction energy count from the surface and the molecule apart, and are negative where they lie lower. A reaction's top is its highest saddle, or what stands in for one, and its products may lie higher still. Its barrier is that top above the whole molecule's bound state, as it's given. No barrier was searched between that state and the gas or a path's start, so the desorption barrier is taken as the binding's size. A reaction's values are those of the site where its path was followed, and its product may lie lower at another. A table of the fastest reaction's rates takes each method's own fastest at each temperature. But on a layer each reaction's way in from the gas was followed too, and gives the top where it's the harder step. A layer's loss counts from the intact layer, with any co-reactant apart. It's that of one of the better-held molecules, so a weaker one may go sooner, and the last ones later. A method that has no value for it is given r²SCAN+rVV10's in the fates. Those and the uptakes are a freshly dosed layer's, before any co-reactant. A star marks what is bound to the surface, and ·H a molecule or ligand that has taken up a hydrogen.", "rates": {"about": "Rates are by transition-state theory, from each named method's energies on r²SCAN+rVV10's structures, with a value for each temperature. The spread is the range of the methods' logarithms. rev-vdW-DF2 and optB88-vdW are close kin, so their agreement shows little. Gases are ideal, with their translation, rigid rotation, symmetry number and spin. Calculated vibrations are r²SCAN+rVV10's harmonic ones, of the whole molecule and of the surface's light atoms that it engages. A small imaginary one counts as real, and any under 50 cm⁻¹ is raised to that. Vibrations from the clean face are r²SCAN+rVV10's harmonic ones for the same sort of state without the inhibitor, so they leave out any entropy that crowding takes. Estimated vibrations come from a rule of ours, which turns a gas's rigid motions into soft vibrations and is fitted to calculated ones, so their prefactors are only typical ones. On 919 calculated states, most of them outside that fit, it misses the free energy's thermal part by 12% on average (about 13-fold in a rate at 280 °C), and by far more with bulky ligands, so it's shifted to match a like calculated state where there is one. Every site is taken to cover 0.2 nm², to match the calculated one, to ignore its neighbours and to trap each molecule that strikes it while it's empty. Desorption follows from that by detailed balance. “At once” marks a constant over kT/h, about 10¹³ s⁻¹, where this theory fails and no spread is given. A reaction's rate is how fast an unreacted site is converted for good, if that were its only reaction. A product can fall back until its by-product leaves, or until a further step uses it up, which is assumed to take a second. Only the time that a site spends unreacted is counted, so a rate can exceed that step's. A layer's group that leaves as a molecule counts as lost only once it's in the gas. An H atom that splits off an arriving molecule on a metal is assumed not to return. The rate includes the wait for a molecule, so it can't exceed the collisions, and methods that all reach that limit may still differ on the barrier. Tunnelling, other conformers and a weakly bound molecule's free gliding are left out, so the spread isn't the whole error. These are single steps on an ideal face, and not rates of growth.", "celsius": [250, 400, 550], "pressures_Pa": {"precursor": 10, "inhibitor": 100, "co-reactant": 100}}, "surfaces": {"TiN(100)": {"is": "bare TiN(100)", "work_function_eV": {"r²SCAN+rVV10": 2.79}}, "SiO₂": {"is": "amorphous SiO₂ with 4.1 OH per nm²", "note": "This is one patch of 1.5 nm² of one glass, whose sites differ from each other and from other patches'. It has strained small rings, and hollows about 5 Å deep.", "slab's_band_edges_from_the_vacuum_eV": {"r²SCAN+rVV10": {"highest_filled": -8.15, "lowest_empty": -1.93}, "HSE06-D3(BJ)": {"highest_filled": -9.09, "lowest_empty": -1.75}}}}, "precursor_on_the_clean_surfaces": {"TiN(100)": {"whole_molecule": {"held_by": "1 bond between its O and the face's Ti, 3 bonds between its F and the face's Ti and 1 bond between its Mo and the face's N", "shortest_distances_Å": {"its O to the face's Ti": 1.79, "its F to the face's Ti": 1.99, "its Mo to the face's N": 2.11}, "its_most_stretched_bond": "Mo–O, by 18%", "bader_charge_of_the_bound_molecule_e": -1.66, "binding_energy_eV": {"r²SCAN+rVV10": -5.26, "rev-vdW-DF2": -4.16, "optB88-vdW": -4.47, "spread": "1.10 eV (21%)"}, "vibrations": "calculated", "desorption": {"log10_prefactor_per_second_at_400_C": 17.7, "log10_rate_constant_per_second": {"r²SCAN+rVV10": [-31.9, -20.8, -13.8], "rev-vdW-DF2": [-21.3, -12.6, -7.1], "optB88-vdW": [-24.3, -14.9, -9.0], "spread": [10.6, 8.2, 6.7]}}}, "fastest_reaction_by_r²SCAN+rVV10_at_400_C": {"equation": "MoOF₄ → MoOF₃* + F*", "doubts": ["Some of these results are doubtful; see the notes after them."], "sort": "scission of its Mo–F bond", "lengths_at_its_top_Å": {"Mo–F, parting": 2.92}, "bader_charge_of_the_gas's_atoms_at_its_end_e": -2.04, "reaction_energy_eV": {"r²SCAN+rVV10": -5.47, "rev-vdW-DF2": -4.56, "optB88-vdW": -4.87, "spread": "0.91 eV (17%)"}, "vibrations": "calculated", "log10_prefactor_per_second_at_400_C": 12.5, "notes_on_the_results": {"doubts": ["By r²SCAN+rVV10 at 400 °C its product mostly falls back, so its rate rests on the assumed further step, and would be higher if that is quicker."]}}, "other_reactions": [{"equation": "MoOF₄ → MoF₄* + O*", "r²SCAN+rVV10": {"reaction_energy_eV": -4.52}, "notes_on_the_results": {"doubts": ["At 400 °C its product mostly falls back."]}}]}, "SiO₂": {"cell": "1.45 nm², 101 atoms before the gas, 1×1 k-points and 570 eV", "whole_molecule": {"held_by": "1 bond between its Mo and the face's O and 1 hydrogen bond between its F and the face's H", "shortest_distances_Å": {"its Mo to the face's O": 2.35, "its F to the face's H": 1.87}, "its_most_stretched_bond": "Mo–F, by 3%", "bader_charge_of_the_bound_molecule_e": -0.07, "binding_energy_eV": {"r²SCAN+rVV10": -1.06, "rev-vdW-DF2": -0.86, "optB88-vdW": -0.98, "HSE06-D3(BJ)": -0.99, "ωB97M-V": -1.02, "spread": "0.20 eV (19%)"}, "vibrations": "calculated", "desorption": {"log10_prefactor_per_second_at_400_C": 17.1, "log10_rate_constant_per_second": {"r²SCAN+rVV10": [8.1, 10.2, 11.4], "rev-vdW-DF2": [10.1, 11.7, 12.7], "optB88-vdW": [8.9, 10.7, 11.9], "HSE06-D3(BJ)": [8.8, 10.7, 11.8], "ωB97M-V": [8.5, 10.4, 11.6], "spread": [2.0, 1.5, 1.3]}}}, "fastest_reaction_by_r²SCAN+rVV10_at_400_C": {"equation": "O–H* + MoOF₄ → O–MoOF₃* + HF", "sort": "exchange of its F with the face's O–H", "lengths_at_its_top_Å": {"O–H, parting": 1.03, "H–F, forming": 1.41, "Mo–O, forming": 2.06}, "reaction_energy_with_the_by_product_in_the_gas_eV": {"r²SCAN+rVV10": -0.51, "rev-vdW-DF2": -0.34, "optB88-vdW": -0.46, "HSE06-D3(BJ)": -0.55, "ωB97M-V": -0.55, "spread": "0.21 eV (41%)"}, "desorption_barrier_of_the_by_product_eV": {"r²SCAN+rVV10": 0.29, "rev-vdW-DF2": 0.25, "optB88-vdW": 0.25, "HSE06-D3(BJ)": 0.2, "ωB97M-V": 0.18, "spread": "0.11 eV (38%)"}, "vibrations": "calculated", "log10_prefactor_per_second_at_400_C": 12.5}, "other_reactions": [{"equation": "O–H* + MoOF₄ → O–MoF₄(OH)*", "r²SCAN+rVV10": {"reaction_energy_eV": -0.4}, "notes_on_the_results": {"doubts": ["At 400 °C its product mostly falls back."]}}, {"equation": "MoOF₄ → MoOF₃* + F*, opening one of the face's Si–O bonds", "r²SCAN+rVV10": {"reaction_energy_eV": -1.48}, "notes_on_the_results": {"doubts": ["At 400 °C its product mostly falls back."]}}]}}, "inhibitor_on_the_clean_surfaces": {"TiN(100)": {"doubts": ["Some of these results are doubtful; see the notes after them."], "whole_molecule": {"held_by": "1 bond between its O and the face's Ti and 1 hydrogen bond between its H and the face's N", "shortest_distances_Å": {"its O to the face's Ti": 2.17, "its H to the face's N": 1.56}, "its_most_stretched_bond": "O–H, by 9%", "bader_charge_of_the_bound_molecule_e": -0.11, "binding_energy_eV": {"r²SCAN+rVV10": -1.21, "rev-vdW-DF2": -1.04, "optB88-vdW": -1.12, "spread": "0.17 eV (14%)"}, "vibrations": "calculated", "desorption": {"log10_prefactor_per_second_at_400_C": 16.9, "log10_rate_constant_per_second": {"r²SCAN+rVV10": [5.9, 8.4, 9.9], "rev-vdW-DF2": [7.5, 9.6, 10.9], "optB88-vdW": [6.8, 9.1, 10.5], "spread": [1.6, 1.2, 1.0]}}}, "fastest_reaction_by_r²SCAN+rVV10_at_400_C": {"equation": "AcOH → OAc* + H*, by O–H scission, with the H going to the face's N", "doubts": ["Some of these results are doubtful; see the notes after them."], "sort": "scission of its O–H bond at the face's N", "lengths_at_its_top_Å": {"O–H, parting": 1.17, "H–N, forming": 1.35}, "bader_charge_of_the_gas's_atoms_at_its_end_e": -0.4, "reaction_energy_eV": {"r²SCAN+rVV10": -1.87, "rev-vdW-DF2": -1.57, "optB88-vdW": -1.7, "spread": "0.30 eV (16%)"}, "vibrations": "calculated", "notes_on_the_results": {"doubts": ["By r²SCAN+rVV10 at 400 °C its H could return within a second, so its rate holds only if that H is carried off."]}}, "notes_on_the_results": {"doubts": ["The program warned of the electronic state or energy of the bound molecule (density in vacuum)."]}}, "SiO₂": {"cell": "1.45 nm², 101 atoms before the gas, 1×1 k-points and 540 eV", "whole_molecule": {"held_by": "2 hydrogen bonds between its O and the face's H and 1 hydrogen bond between its H and the face's O", "shortest_distances_Å": {"its O to the face's H": 1.74, "its H to the face's O": 1.82}, "bader_charge_of_the_bound_molecule_e": 0.03, "binding_energy_eV": {"rev-vdW-DF2": -1.05, "optB88-vdW": -1.18, "HSE06-D3(BJ)": -1.12, "ωB97M-V": -1.06}, "vibrations": "calculated", "desorption": {"log10_prefactor_per_second_at_400_C": 17.6, "log10_rate_constant_per_second": {"r²SCAN+rVV10": [8.2, 10.3, 11.6], "rev-vdW-DF2": [8.7, 10.7, 11.9], "optB88-vdW": [7.4, 9.7, 11.1], "HSE06-D3(BJ)": [8.0, 10.2, 11.5], "ωB97M-V": [8.6, 10.6, 11.8], "spread": [1.3, 1.0, 0.8]}}}, "fastest_reaction_by_r²SCAN+rVV10_at_400_C": {"equation": "OH* + AcOH → OAc* + H₂O", "sort": "condensation of its O–H with the face's O–H group", "lengths_at_its_top_Å": {"O–H, parting": 1.17, "Si–O, parting": 1.78, "H–O, forming": 1.22, "Si–O, forming": 1.84}, "reaction_energy_with_the_by_product_in_the_gas_eV": {"r²SCAN+rVV10": 0.02, "rev-vdW-DF2": 0.08, "optB88-vdW": -0.01, "HSE06-D3(BJ)": 0.03, "ωB97M-V": -0.02, "spread": "0.10 eV"}, "the_same_with_the_product_settled_to_a_lower_form_which_the_rates_do_not_use_eV": {"r²SCAN+rVV10": -0.14, "rev-vdW-DF2": -0.14, "optB88-vdW": -0.2, "HSE06-D3(BJ)": -0.17, "ωB97M-V": -0.16, "spread": "0.06 eV (43%)"}, "desorption_barrier_of_the_by_product_eV": {"r²SCAN+rVV10": 0.55, "rev-vdW-DF2": 0.53, "HSE06-D3(BJ)": 0.54, "ωB97M-V": 0.48}, "vibrations": "calculated", "log10_prefactor_per_second_at_400_C": 12.3}, "other_reactions": [{"equation": "AcOH → OAc* + H*, by O–H scission, opening one of the face's Si–O bonds", "doubts": ["Its top is the highest structure on the lowest way through all that DFT's search calculated, and may be no true saddle.", "Some of these results are doubtful; see the notes after them."], "r²SCAN+rVV10": {"reaction_energy_eV": -0.92}, "notes_on_the_results": {"doubts": ["At 400 °C its product mostly falls back.", "Its top has no imaginary vibration among the atoms that were moved, so it's very flat, or needs more of the face to move."]}}]}}, "inhibitor_layers": {"TiN(100)": {"form": "a layer of C₂H₃O₂ from AcOH, held by O–Ti bonds (AcOH → C₂H₃O₂* + ½ H₂)", "molecules_in_the_cell": 10, "molecules_per_nm2": 5.6, "height_Å": 4.5, "bonds_to_the_face": {"O–Ti": {"for_each_molecule": 2.0, "mean_Å": 2.05}}, "share_of_the_face_hidden_from_above": 0.87, "widest_opening_from_above_Å": 1.7, "widest_opening_with_one_missing_Å": 4.1, "energy_of_adding_the_first_eV": {"r²SCAN+rVV10": -2.52, "rev-vdW-DF2": -2.22, "optB88-vdW": -2.38, "spread": "0.30 eV (12%)"}, "loss_by_heat": {"equation": "C₂H₃O₂* → C₂H₃O* + O*", "doubts": ["An acid's layer on a metal may also decompose by C–H scission, which wasn't searched, and so may go far sooner than this.", "Some of these results are doubtful; see the notes after them."], "reaction_energy_eV": {"r²SCAN+rVV10": 1.97, "rev-vdW-DF2": 2.08, "optB88-vdW": 1.93, "spread": "0.15 eV (8%)"}, "vibrations": "calculated and estimated", "log10_rate_of_crossing_its_top_per_molecule_per_second": {"r²SCAN+rVV10": [-7.9, -3.2, -0.2], "rev-vdW-DF2": [-8.6, -0.6], "optB88-vdW": [-7.6, -2.9, 0.1]}, "notes_on_the_results": {"doubts": ["By r²SCAN+rVV10 at 400 °C its product mostly falls back, so its rate of crossing is an upper limit on its decomposing by this path.", "In C₂H₃O₂* → C₂H₃O* + O* nothing was followed to the gas. Its products lie where the path ended, which may be far above their lowest places. So the molecule may decompose nearly as fast as it crosses that top."]}}, "loss_by_H₂": {"equation": "C₂H₃O₂* + H₂ → AcOH + H*", "doubts": ["Some of these results are doubtful; see the notes after them."], "note": "In r²SCAN+rVV10 its top is crossed far faster than this, and the rate is set by the escape of what leaves.", "reaction_energy_with_the_by_product_adsorbed_eV": {"r²SCAN+rVV10": 1.04, "rev-vdW-DF2": 1.06, "optB88-vdW": 1.09, "spread": "0.05 eV (5%)"}, "reaction_energy_with_the_by_product_in_the_gas_eV": {"r²SCAN+rVV10": 2.88, "rev-vdW-DF2": 2.73, "optB88-vdW": 2.93, "spread": "0.20 eV (7%)"}, "vibrations": "calculated", "log10_rate_per_molecule_per_second": {"r²SCAN+rVV10": [-19.5, -13.3, -9.4], "rev-vdW-DF2": [-18.1, -12.2, -8.5], "optB88-vdW": [-20.0, -13.7, -9.7], "spread": [1.9, 1.5, 1.2]}, "notes_on_the_results": {"doubts": ["Another proposed path, which might be lower, came to nothing in DFT.", "Its saddle is very loose, or another motion's."]}}}, "SiO₂": {"form": "a layer of C₂H₃O₂ from AcOH, held by O–Si bonds, in place of some of the face's OH (AcOH + OH* → C₂H₃O₂* + H₂O)", "molecules_in_the_cell": 5, "molecules_per_nm2": 3.4, "height_Å": 2.2, "bonds_to_the_face": {"O–Si": {"for_each_molecule": 1.0, "mean_Å": 1.65}}, "hydrogen_bonds": {"the face's O–H to its O": {"for_each_molecule": 0.2, "mean_Å": 1.73}}, "share_of_the_face_hidden_from_above": 0.6, "widest_opening_from_above_Å": 4.5, "widest_opening_with_one_missing_Å": 7.0, "face's_protons_left_in_the_cell": {"O–H": 1}, "energy_of_adding_the_first_eV": {"r²SCAN+rVV10": -0.14, "rev-vdW-DF2": -0.14, "optB88-vdW": -0.2, "HSE06-D3(BJ)": -0.17, "ωB97M-V": -0.16, "spread": "0.06 eV (43%)"}, "loss_by_heat": {"equation": "C₂H₃O₂* + H* → AcOH", "doubts": ["Some of these results are doubtful; see the notes after them."], "reaction_energy_with_the_by_product_in_the_gas_eV": {"r²SCAN+rVV10": 1.58, "rev-vdW-DF2": 1.35, "optB88-vdW": 1.54, "HSE06-D3(BJ)": 1.57, "ωB97M-V": 1.6, "spread": "0.25 eV (16%)"}, "vibrations": "calculated", "log10_rate_per_molecule_per_second": {"r²SCAN+rVV10": [3.3, 5.9, 7.3], "rev-vdW-DF2": [4.8, 6.9, 8.1], "optB88-vdW": [3.9, 6.5, 7.9], "HSE06-D3(BJ)": [2.8, 5.3, 6.8], "ωB97M-V": [3.3, 5.8, 7.3], "spread": [2.0, 1.6, 1.3]}, "notes_on_the_results": {"doubts": ["The step C₂H₃O₂* + H* → AcOH uses up a cell's 1 remaining acidic H, so by itself it can take at most 1 of its 5 molecules, and only thins the layer.", "The layer is crowded, in that its weakest molecule gains 0.3 eV less than a lone one in r²SCAN+rVV10. Any one molecule's loss can relieve that, so a fast loss may only thin the layer."]}}, "loss_by_H₂": {"equation": "C₂H₃O₂* + H₂ → AcOH + H*", "doubts": ["Some of these results are doubtful; see the notes after them."], "reaction_energy_with_the_by_product_in_the_gas_eV": {"r²SCAN+rVV10": 1.15, "rev-vdW-DF2": 1.04, "optB88-vdW": 1.22, "HSE06-D3(BJ)": 1.04, "ωB97M-V": 1.14, "spread": "0.18 eV (16%)"}, "vibrations": "calculated", "log10_rate_per_molecule_per_second": {"r²SCAN+rVV10": [-12.8, -9.3, -7.0], "rev-vdW-DF2": [-12.8, -9.2, -7.0], "optB88-vdW": [-13.4, -9.7, -7.4], "HSE06-D3(BJ)": [-13.0, -9.4, -7.1], "ωB97M-V": [-14.5, -10.6, -8.1], "spread": [1.7, 1.4]}, "notes_on_the_results": {"doubts": ["The layer is crowded, in that its weakest molecule gains 0.3 eV less than a lone one in r²SCAN+rVV10. Any one molecule's loss can relieve that, so a fast loss may only thin the layer."]}}}}, "precursor_on_a_full_layer": {"TiN(100)": {"cell": "1.78 nm², with 230 atoms in the slab and its layer, 2×2 k-points and a cutoff of 570 eV", "doubts": ["Some of these results are doubtful; see the notes after them."], "not_searched": ["The clean face's reaction MoOF₄ → MoF₄* + O* wasn't searched here."], "whole_molecule": {"held_by": "the charge that it has traded with the surface, with no bond or hydrogen bond, going by distances", "shortest_distances_Å": {"its F to an inhibitor's H": 2.29}, "height_of_its_Mo_above_the_undisturbed_layer's_highest_heavy_atom_Å": 2.4, "bader_charge_of_the_bound_molecule_e": -0.72, "binding_energy_eV": {"r²SCAN+rVV10": -1.38, "rev-vdW-DF2": -1.07, "optB88-vdW": -1.27, "spread": "0.31 eV (22%)"}, "vibrations": "estimated", "desorption": {"log10_prefactor_per_second_at_400_C": 15.9, "log10_rate_constant_per_second": {"r²SCAN+rVV10": [4.0, 6.7, 8.3], "rev-vdW-DF2": [6.9, 9.0, 10.2], "optB88-vdW": [5.1, 7.5, 9.0], "spread": [2.9, 2.3, 1.9]}}}, "fastest_reaction_by_r²SCAN+rVV10_at_400_C": {"equation": "[C₂H₃O₂]* + MoOF₄ → F* + [C₂H₃O₂]MoOF₃*, where the inhibitor's group is in square brackets", "doubts": ["Some of these results are doubtful; see the notes after them."], "sort": "an attack at the O that anchors the inhibitor, with a ligand going to the face's Ti", "lengths_at_its_top_Å": {"Mo–F, parting": 1.89, "Mo–O, forming": 2.86, "F–Ti, forming": 4.12}, "reaction_energy_eV": {"r²SCAN+rVV10": -1.45, "rev-vdW-DF2": -0.86, "optB88-vdW": -1.16, "spread": "0.59 eV (41%)"}, "vibrations": "estimated", "log10_prefactor_per_second_at_400_C": 10.8, "notes_on_the_results": {"doubts": ["By r²SCAN+rVV10 at 400 °C its product mostly falls back, so its rate rests on the assumed further step, and would be higher if that is quicker."]}}, "notes_on_the_results": {"doubts": ["The bound precursor is partly or wholly an ion, with no bond to the face or the layer. Such ions repel, so this binding holds only for about one to a cell, and doesn't show that they would fill the sites. No hybrid checked that transfer of charge, which semilocal functionals tend to overstate."]}}, "SiO₂": {"note": "These take the layer as given, though r²SCAN+rVV10 doesn't show it to stay at 250 or 400 or 550 °C.", "cell": "1.45 nm², with 126 atoms in the slab and its layer, 1×1 k-points and a cutoff of 570 eV", "not_searched": ["The clean face's reaction O–H* + MoOF₄ → O–MoF₄(OH)* wasn't searched here."], "whole_molecule": {"held_by": "bonding of its Mo to an inhibitor's O", "shortest_distances_Å": {"its Mo to an inhibitor's O": 2.29}, "height_of_its_Mo_above_the_undisturbed_layer's_highest_heavy_atom_Å": -0.3, "bader_charge_of_the_bound_molecule_e": -0.1, "binding_energy_eV": {"r²SCAN+rVV10": -1.13, "rev-vdW-DF2": -0.87, "optB88-vdW": -1.08, "HSE06-D3(BJ)": -1.0}, "vibrations": "estimated", "desorption": {"log10_prefactor_per_second_at_400_C": 17.9, "log10_rate_constant_per_second": {"r²SCAN+rVV10": [7.1, 9.5, 11.0], "rev-vdW-DF2": [9.6, 11.5, 12.6], "optB88-vdW": [7.5, 9.9, 11.3], "HSE06-D3(BJ)": [8.4, 10.5, 11.8], "ωB97M-V": [7.4, 9.7, 11.2], "spread": [2.5, 2.0, 1.6]}}}, "other_reactions": [{"equation": "O–H* + MoOF₄ → O–MoOF₃* + HF", "r²SCAN+rVV10": {"reaction_energy_with_the_by_product_in_the_gas_eV": 0.07}}, {"equation": "MoOF₄ → MoOF₃* + F*", "r²SCAN+rVV10": {"reaction_energy_eV": 0.38}, "notes_on_the_results": {"doubts": ["At 400 °C its product mostly falls back."]}}]}}, "precursor_on_a_layer_with_one_molecule_missing": {"TiN(100)": {"cell": "1.78 nm², with 223 atoms in the slab and its layer, 2×2 k-points and a cutoff of 570 eV", "not_searched": ["No further reaction was searched, since in the learned potential the precursor reacts freely with the face itself."], "whole_molecule": {"held_by": "bonding of its F to the face's Ti", "shortest_distances_Å": {"its F to the face's Ti": 2.08}, "height_of_its_Mo_above_the_undisturbed_layer's_highest_heavy_atom_Å": -0.6, "bader_charge_of_the_bound_molecule_e": -0.87, "binding_energy_eV": {"r²SCAN+rVV10": -3.46, "rev-vdW-DF2": -2.78, "optB88-vdW": -3.13, "spread": "0.68 eV (20%)"}, "vibrations": "estimated", "desorption": {"log10_prefactor_per_second_at_400_C": 18.4, "log10_rate_constant_per_second": {"r²SCAN+rVV10": [-14.4, -7.1, -2.4], "rev-vdW-DF2": [-7.8, -1.9, 1.8], "optB88-vdW": [-11.2, -4.6, -0.4], "spread": [6.6, 5.2]}}}, "fastest_reaction_by_r²SCAN+rVV10_at_400_C": {"equation": "MoOF₄ → MoOF₃* + F*", "doubts": ["Some of these results are doubtful; see the notes after them."], "sort": "scission of its Mo–F bond", "lengths_at_its_top_Å": {"Mo–F, parting": 2.73}, "reaction_energy_eV": {"r²SCAN+rVV10": -3.04, "rev-vdW-DF2": -2.16, "optB88-vdW": -2.57, "spread": "0.88 eV (29%)"}, "vibrations": "from the clean face and estimated", "log10_prefactor_per_second_at_400_C": 13.2, "notes_on_the_results": {"doubts": ["By r²SCAN+rVV10 at 400 °C its product mostly falls back, so its rate rests on the assumed further step, and would be higher if that is quicker."]}}}, "SiO₂": {"note": "These take the layer as given, though r²SCAN+rVV10 doesn't show it to stay at 250 or 400 or 550 °C.", "cell": "1.45 nm², with 121 atoms in the slab and its layer, 1×1 k-points and a cutoff of 570 eV", "not_searched": ["The clean face's reaction O–H* + MoOF₄ → O–MoF₄(OH)* wasn't searched here."], "whole_molecule": {"held_by": "bonding of its Mo to the face's O", "shortest_distances_Å": {"its Mo to the face's O": 2.35}, "height_of_its_Mo_above_the_undisturbed_layer's_highest_heavy_atom_Å": -1.5, "bader_charge_of_the_bound_molecule_e": -0.09, "binding_energy_eV": {"r²SCAN+rVV10": -1.09, "rev-vdW-DF2": -0.82, "optB88-vdW": -1.01, "HSE06-D3(BJ)": -0.99, "ωB97M-V": -1.06, "spread": "0.27 eV (25%)"}, "vibrations": "estimated", "desorption": {"log10_prefactor_per_second_at_400_C": 17.9, "log10_rate_constant_per_second": {"r²SCAN+rVV10": [7.5, 9.8, 11.3], "rev-vdW-DF2": [10.0, 11.8, 12.9], "optB88-vdW": [8.2, 10.4, 11.8], "HSE06-D3(BJ)": [8.4, 10.6, 11.9], "ωB97M-V": [7.7, 10.0, 11.4], "spread": [2.5, 2.0, 1.6]}}}, "other_reactions": [{"equation": "O–H* + MoOF₄ → O–MoOF₃* + HF", "r²SCAN+rVV10": {"reaction_energy_with_the_by_product_in_the_gas_eV": 0.0}}, {"equation": "MoOF₄ → MoOF₃* + F*", "doubts": ["Some of these results are doubtful; see the notes after them."], "r²SCAN+rVV10": {"reaction_energy_eV": 0.14}, "notes_on_the_results": {"doubts": ["At 400 °C its product mostly falls back.", "Other bonds changed too, or an inhibitor was pushed up, and the energies include that."]}}]}}, "comparison": {"about": "These are calculated steps on ideal slabs, and no forecast of whether or where a film grows, even where the methods agree. A rule that we built on such steps called 22 of 50 published cases of selective deposition rightly (44%), where always saying “no selectivity” gets 25. What follows comes from the same states as the rates above. The precursor's uptake is how often an empty site gains it for at least a second. Where the bound molecule stays that long, every collision is assumed to count, less any that a calculated saddle before that state turns back. Otherwise it's the collisions times the chance of its likeliest reaction that leaves its central atom there. It has a range where a product can fall back or carry that atom off, or where the whole molecule, if it ignored its neighbours, would fill most sites but leaves within a second, as the further step that uses that state up takes a second or no time. Where r²SCAN+rVV10 has a by-product leave within that second, its calculated exit is the further step, and gives no range. By our own criterion the inhibitor stays where a lone molecule takes the layer's form within 100 s at 100 Pa, and then can't return to the gas within a second. A form that loses an H to a metal, or an acidic one to a bare metallic nitride's N or a metal's adsorbed O (whose hop to the metal is assumed), stays instead unless it's over 0.2 eV uphill in free energy, with that H adsorbed or gone as H₂ at 0.1 Pa, and always where we lack the H's energy. The layer is then taken to be complete, unless heat removes one of its molecules, or takes one over the top of a scission on a metal (other than a β hydrogen's), within a second, which may only thin it, and the precursor then has no rate. Nor has it where a form that wouldn't last crosses such a top, or loses one of two fragments other than H, sooner than it returns to the gas. Otherwise, where no form stays the surface is taken to be clean, though a few molecules may still break there, and where only another form does, whose layer wasn't calculated, the precursor has no rate. A layer is full by our own cut-off on what a further molecule gains, and a missing molecule's site is as it was before the inhibitor came. Further bonds, cross-links and reactions of a molecule's leftover ligands are left out, and only a few sorts of loss were searched. A form that has given off a by-product is assumed not to return, though on a hydroxylated oxide it might, by taking a neighbouring OH's proton.", "the_inhibitor's_fate": {"TiN(100)": {"note": "These leave out a possible way of decomposing, which wasn't searched.", "r²SCAN+rVV10": ["stays", "stays", "stays"], "rev-vdW-DF2": ["stays", "stays", "stays"], "optB88-vdW": ["stays", "stays", "may decompose"]}, "SiO₂": {"r²SCAN+rVV10": ["is thinned by heat", "is thinned by heat", "is thinned by heat"], "rev-vdW-DF2": ["is thinned by heat", "is thinned by heat", "is thinned by heat"], "optB88-vdW": ["is thinned by heat", "is thinned by heat", "is thinned by heat"], "HSE06-D3(BJ)": ["is thinned by heat", "is thinned by heat", "is thinned by heat"], "ωB97M-V": ["is thinned by heat", "is thinned by heat", "is thinned by heat"]}}, "log10_of_the_precursor's_uptake_on_TiN(100)_over_that_on_SiO₂": {"without the inhibitor": {"r²SCAN+rVV10": [0.0], "rev-vdW-DF2": [0.7, 1.5, 2.1], "optB88-vdW": [0.1, 0.8, 1.5]}}, "at_400_C": {"the inhibitor": "By r²SCAN+rVV10, on TiN(100) the inhibitor stays, and on SiO₂ it is thinned by heat. On TiN(100) the layer's form lasts only if the H that it loses is carried off. On TiN(100) the layer may decompose far sooner than calculated, by a scission that wasn't searched. On SiO₂ heat removes a better-held molecule of the layer in about 10^-6 s (C₂H₃O₂* + H* → AcOH, +1.6 eV), but that uses up the acidic H, and so only thins it. What that leaves can differ from the calculated gap.", "without the inhibitor": "By r²SCAN+rVV10, on TiN(100) the precursor binds by 5.3 eV and stays, and is assumed to be taken up at every collision, which is an upper limit, as any barrier on its way in is left out. On SiO₂ the precursor is taken up by reacting (O–H* + MoOF₄ → O–MoOF₃* + HF), at about 10^4 s⁻¹. Its calculated uptake is within tenfold on the two by r²SCAN+rVV10 and optB88-vdW, but at least tenfold faster on TiN(100) by rev-vdW-DF2. It's over 1 s⁻¹ on both by all 3 methods."}}}